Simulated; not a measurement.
{"formula": "Tl2Cu2SnS4", "space_group": "Ibam", "property": "the band gap in LAK, TASK, mTASK or HLE17, semilocal stand-ins for a hybrid", "method": {"name": "a meta-GGA made for gaps, starting from the crystal as relaxed in r²SCAN", "program": "VASP 6.6.1", "settings": {"functional": "HLE17"}, "run_in": "HLE17", "in_general": "Each meta-GGA is self-consistent on the ground state's structure and magnetic order, without spin–orbit coupling. In our tests against measured gaps, mean errors for s–p semiconductors and wide-gap insulators were: TASK +0.1 and −0.5 eV, mTASK +0.4 and +0.5, LAK −0.2 and −2.4, HLE17 −0.3 and −1.7, and r²SCAN −0.6 and −2.5. All were low for oxides with empty d shells, and TASK averaged −0.7 in oxides and fluorides. VASP gives the levels, and our own scripts find the band edges. Any check in GPAW calls Libxc through a wrapper of our own for LAK and HLE17, and makes some of its PAW files afresh.", "caveats": ["HLE17's authors scaled its exchange and correlation empirically, partly to match semiconductors' measured band gaps, and this crystal may have been among those used."]}, "structure": {"cell": {"a": 5.29, "b": 11.503, "c": 13.614}, "sites": [["Tl", "8j", 0.2364, 0.3789, 0], ["Cu", "8g", 0, 0.2748, 0.25], ["Sn", "4a", 0, 0, 0.25], ["S", "16k", 0.2328, 0.1308, 0.1448]], "relaxed_in": "r²SCAN", "starting_structure": "a measured one from the Crystallography Open Database"}, "values": {"band_gap_in_HLE17_in_eV": 0.9, "excess_of_the_least_direct_gap_over_the_band_gap_in_HLE17_in_eV": 0.28}, "notes_on_the_results": {"notes": ["Band gap in HLE17, by VASP, on the structure that r²SCAN gave: 0.90 eV, indirect, from a point near k = (0.35, 0, 0) to Γ. The least direct gap is 1.18 eV, at a point near k = (0.35, 0, 0). Here k is in the reciprocal axes of the conventional cell.", "Band gap in r²SCAN itself, by our DFT code in the ground state: 0.43 eV, indirect, from a point near k = (0.35, 0, 0) to Γ."]}, "run_times": {"this_calculation": ["VASP, HLE17 ground state and band-edge search (18 atoms, 72 k-points): 31 min on 16 vCPUs (Intel Xeon)."]}}